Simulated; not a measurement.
{"formula": "CaHf2Ir3", "space_group": "P4/mmm", "property": "electron–phonon coupling and superconductivity", "method": {"name": "An attempt at harmonic phonons and their coupling to the electrons by linear response in r²SCAN, without spin–orbit coupling, and then at the isotropic Eliashberg equations, with an assumed μ* of 0.13, the conventional value (arXiv:cond-mat/9604124), which we take at the phonons' root mean square energy", "program": "dft", "known_error": "In our tests on 39 superconductors it gave 0.3 to 5.5 times the measured transition temperature, and typically 1.3 times, on 20 its λ was typically 1.5 times the value inferred from experiment, and a few metals that hardly superconduct, or don't, got transitions of up to 12 K."}, "notes": ["The DFT code relaxed the crystal again in r²SCAN, where its volume is the same. Linear response gave its harmonic phonons and their coupling to the electrons, on a mesh that stands for a supercell 13 Å wide. The electrons' smearing of 0.4 eV, with which the phonons were calculated, can hide a weak charge-density wave. For the sums over the Fermi surface, the phonons and their coupling were interpolated onto a much denser mesh.", "Spin–orbit coupling is left out, which may matter with Ir."], "caution": "Some of these results are doubtful; see the notes after them.", "structure": {"cell": {"a": 3.214, "c": 10.696}, "sites": [["Ca", "1a", 0, 0, 0], ["Hf", "2g", 0, 0, 0.3376], ["Ir", "1d", 0.5, 0.5, 0.5], ["Ir", "2h", 0.5, 0.5, 0.2005]], "relaxed_in": "r²SCAN", "starting_structure": "a calculated one from the Alexandria database"}, "values": {"electron_phonon_coupling_lambda": null, "superconducting_temperature_K": null}, "ground_state": {"method": "r²SCAN", "program": "dft", "energy_above_hull_meV_per_atom": 0, "magnetic_order": "ferromagnetic", "kind_of_order_is_decided_in_this_method": false}, "notes_on_the_results": {"notes": ["No value is given. The ground state has moments, which a run in PBEsol didn't keep, and this calculation is of the crystal without them.", "The run's numbers follow all the same. They may be far off.", "Coupling: λ = 0.23, with 0.47 states per eV per atom at r²SCAN's Fermi level. The phonons that couple have a logarithmic mean of 11.6 meV and a root mean square of 14.1 meV, so λ⟨ω²⟩ = 45 meV². That product goes inversely as the mass of the atoms that move, so it weighs light atoms most, and compares the strength of scattering only between crystals of like masses. The highest phonon is 31.4 meV.", "Phonons under 11.6 meV give half of λ. By wavevector, the 35% of the zone that couples most strongly gives half. The three lowest of the 18 branches give 38%. By the atoms that move, Ca gives 0.02, Hf gives 0.05 and Ir gives 0.15.", "Transition: the isotropic Eliashberg equations give none down to 0.1 K with an assumed repulsion of μ* = 0.13, or even 0.10.", "The coupling makes the electrons 1 + λ = 1.23 times as heavy, and with that their heat capacity over the temperature is γ = 8.07 mJ/(mol K²) per formula unit. The bands alone give a plasma energy of E = 4.4 eV and a Fermi speed of v = 0.54 × 10⁶ m/s, in the mean over directions. With no isotropic transition, no gap, penetration depth or coherence length is given.", "With an eighth of the points on the mesh for the Fermi surface, λ comes out 4% lower. The full mesh's density of states is within 3% of the converged one. The phonons' own mesh wasn't refined. At q = (0, 0, 0.5), q = (0.5, 0, 0.5) and q = (0.5, 0.5, 0.5) in the reciprocal axes of the cell that is given, where a distortion would double the primitive cell, the phonons are merely interpolated, so an instability there could be missed.", "The remaining notes are on the crystal's structure and ground state.", "The magnetic order is undecided, since the lowest states are too close to rank with confidence. DFT often gives a metal weak moments that the real one lacks, so this one's may not be real."]}, "run_times": {"this_property": ["r²SCAN single point, 2 runs (6 atoms): 7 s (100 k-points) and 9 s (768 k-points) on 4 vCPUs (Intel Xeon 6975P-C).", "r²SCAN relaxation (6 atoms, 384 k-points, 4 steps): 6 s on 4 vCPUs (AMD EPYC 9R45).", "r²SCAN DFPT electron–phonon coupling with its ground state, Boltzmann resistivity and Eliashberg equations (6 atoms, 432 k-points, 16-point q-mesh, 8,192-point fine k- and q-mesh): 15 min on 60 vCPUs (AMD EPYC).", "Together these used 15 vCPU-hours."]}}